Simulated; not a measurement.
{"formula": "Ti2Fe2Ir2GaAl", "space_group": "P-4m2", "property": "Mössbauer parameters", "of": {"nucleus": "57Fe"}, "method": {"name": "r²SCAN", "program": "dft", "known_error": "In our tests its isomer shifts missed 37 measured ones by 0.07 mm/s on average, and its splittings were typically a quarter off, but far more in FeSi, FeP and FeSe and where d orbitals are nearly degenerate."}, "notes": ["The parameters are for atoms at rest. Velocities are for the γ ray of 14.41 keV. The splitting has the sign of eQVzz, for the excited level's tabulated quadrupole moment Q of +160 mb (Stone, IAEA, INDC(NDS)-0833, 2021).", "The isomer shift is against α-iron, at room temperature, from the density at the nucleus by a straight line that is fitted to the measured shifts of 37 sites.", "Spin–orbit coupling is left out, which can move the gradients at and beside Ir. In our tests it moved some heavy elements' by next to nothing, and Bi's in Bi₂Se₃ by over half.", "The remaining notes are on the crystal's structure and ground state.", "r²SCAN puts the magnetic metals Cr, Fe and Co too low in energy beside many of their compounds, so one that has been made can seem unstable, most of all where that element is among its competing phases.", "In an intermetallic compound, boride, carbide or silicide of a transition metal, the gap in r²SCAN can be too wide as well as too narrow."], "values": {"sites": {"Fe": {"isomer_shift_mm_per_s": 0.32, "quadrupole_splitting_mm_per_s": -0.01, "Vzz_1e21_V_per_m2": -0.045, "asymmetry": 0.46, "Vzz_axis": "at right angles to c"}}}, "structure": {"cell": {"a": 4.207, "c": 5.952}, "sites": [["Ti", "1a", 0, 0, 0], ["Ti", "1c", 0.5, 0.5, 0.5], ["Fe", "2g", 0, 0.5, 0.2507], ["Ir", "2g", 0, 0.5, 0.7473], ["Ga", "1b", 0.5, 0.5, 0], ["Al", "1d", 0, 0, 0.5]], "relaxed_in": "r²SCAN", "starting_structure": "a calculated one from the Open Quantum Materials Database"}, "ground_state": {"method": "r²SCAN", "program": "dft", "energy_above_hull_meV_per_atom": 23, "magnetic_order": "none"}, "notes_on_the_results": {"notes": ["By Löwdin's projections, Fe's d orbitals hold 7.04 electrons, and dxy + dx²−y² − (dxz + dyz)/2 − dz² is 0.00, with z along the axis of Vzz. These counts move charge from anions to cations, so they compare only between sites with like neighbours, and to about 0.03 electron. A positive imbalance makes Vzz more positive, but uneven p orbitals, which aren't counted, often outweigh it."]}, "run_times": {"this_property": ["r²SCAN single point with electric field gradients (8 atoms, 768 k-points): 26 s on 4 vCPUs (AMD EPYC).", "r²SCAN single point (8 atoms, 768 k-points): 33 s on 4 vCPUs (AMD EPYC).", "Together these used 3.9 vCPU-minutes."]}}